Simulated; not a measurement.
{"formula": "Zn2SnGeN4", "space_group": "I-4", "property": "relaxed structure and formation energy", "method": {"name": "r²SCAN", "program": "dft", "known_error": "On compounds other than oxides and halides in our tests, it missed measured formation enthalpies by 0.06 eV per atom and volumes by 1.6% on average. Its competing phases and elements may have used any of our builds. Put on one zero, their energies agreed within 0.13 meV per atom in nine of ten, but about one magnetic run in fifty ended in another state."}, "notes": ["A learned potential took the relaxation's first steps, and DFT finished it. No distortion of lower symmetry was looked for, except any that an order of spins or orbitals brings, so the crystal may be unstable against one.", "The values with spin–orbit coupling rest on a further run, with no atom moved. All the others leave it out.", "The hull is built from a list of measured and predicted phases of these elements, in the same method. Most of those were relaxed by a learned potential and then loosely by DFT, which in a few left the potential's cell as it was.", "A label such as Zn1 counts that element's sites, in the structure's order.", "The formation energy is relative to hcp Zn, grey Sn, diamond Ge and N₂ molecules.", "Our list of phases has no other structure of this formula, so none was compared.", "The gap in r²SCAN is typically 20 to 30% too narrow, by our tests."], "values": {"formation_energy_eV_per_atom": -0.197, "energy_above_hull_meV_per_atom": 15, "cohesive_energy_eV_per_atom": 3.85, "band_gap_eV": 1.16, "gap_is_direct": true, "least_direct_gap_eV": 1.16, "density_g_per_cm3": 6.35, "volume_Å3_per_atom": 12.37, "magnetic_order": "none", "formation_energy_with_spin_orbit_eV_per_atom": -0.195, "band_gap_with_spin_orbit_eV": 1.16, "least_direct_gap_with_spin_orbit_eV": 1.16, "dimensions_of_bonding": 3, "is_polar": false, "nearest_neighbours_Å": {"Ge–N": 1.87, "Zn–N": 2.03, "Sn–N": 2.06}, "neighbours": {"Zn1": "4 N at 2.03 Å [ZnN₄ tetrahedron]", "Zn2": "4 N at 2.06 Å [ZnN₄ tetrahedron, angles 106 to 117°]", "Sn": "4 N at 2.06 Å [SnN₄ tetrahedron]", "Ge": "4 N at 1.87 Å [GeN₄ tetrahedron]", "N": "1 Ge at 1.87 Å, 2 Zn at 2.03 and 2.06 Å and 1 Sn at 2.06 Å"}, "shortest_distances_of_other_pairs_Å": {"Zn–Zn": 3.26, "Zn–Sn": 3.26, "Zn–Ge": 3.26, "Sn–Ge": 3.26}, "lowest_mixture_of_other_formulas": [{"formula": "ZnGeN2", "space_group": "Pna2_1", "share_of_atoms": 0.5, "formation_energy_eV_per_atom": -0.336, "structure_is_from": "the Materials Project"}, {"formula": "ZnSnN2", "space_group": "Pna2_1", "share_of_atoms": 0.5, "formation_energy_eV_per_atom": -0.089, "structure_is_from": "the Materials Project"}], "energy_above_that_mixture_meV_per_atom": 15}, "structure": {"cell": {"a": 4.647, "c": 9.166}, "sites": [["Zn", "2a", 0, 0, 0], ["Zn", "2c", 0, 0.5, 0.25], ["Sn", "2b", 0, 0, 0.5], ["Ge", "2d", 0, 0.5, 0.75], ["N", "8g", 0.2306, 0.2647, 0.8673]], "relaxed_in": "r²SCAN", "before_relaxation": {"source": "a calculated one from the Open Quantum Materials Database", "space_group": "I-4", "cell": {"a": 4.672, "c": 9.224}, "sites": [["Zn", "2a", 0, 0, 0], ["Zn", "2c", 0, 0.5, 0.25], ["Sn", "2b", 0, 0, 0.5], ["Ge", "2d", 0, 0.5, 0.75], ["N", "8g", 0.2306, 0.2649, 0.8673]]}}, "notes_on_the_results": {"notes": ["Through its 4 N, each Zn shares corners with 4 Zn (Zn–N–Zn 106°), 4 Sn and 4 Ge. Through its 4 N, Sn shares corners with 8 Zn and 4 Ge. Through its 4 N, Ge shares corners with 8 Zn and 4 Sn.", "No moments survive from a start with parallel spins.", "The band gap is direct, at Γ."]}, "run_times": {"relaxation_and_ground_state": ["The learned potential PET-MAD, first guess at the structure, which DFT may not use (8 atoms): 9 s on 4 vCPUs (AMD EPYC).", "r²SCAN single point, 3 runs (8 atoms): from 7 s (75 k-points) to 13 s (432 k-points) on 4 vCPUs (AMD EPYC), summing to 28 s.", "r²SCAN relaxation (8 atoms, 5×5×5 k-mesh, 3 steps): 9 s on 4 vCPUs (AMD EPYC).", "r²SCAN single point with band energies, 4 runs (8 atoms, 5×5×5 k-mesh): from 5 s (bands at 4 k-points) to 10 s (bands at 97 k-points) on 4 vCPUs (AMD EPYC), summing to 29 s.", "r²SCAN+SOC single point with band energies (8 atoms, 75 k-points, bands at 9 k-points): 11 s on 4 vCPUs (AMD EPYC).", "Together these used 5.7 vCPU-minutes."]}}